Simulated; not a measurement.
{"formula": "Sr4As3", "space_group": "Pbam", "property": "relaxed structure and formation energy", "method": {"name": "r²SCAN+rVV10", "program": "our DFT code", "known_error": "On compounds with a large volume per atom in our tests, it missed measured formation enthalpies by 0.06 eV per atom and volumes by 1.7% on average. Its competing phases and elements may have used any of our builds. Put on one zero, their energies agreed within 0.13 meV per atom in nine of ten, but about one magnetic run in fifty ended in another state."}, "notes": ["A learned potential took the relaxation's first steps, and DFT finished it. No distortion of lower symmetry was looked for, except any that an order of spins or orbitals brings, so the crystal may be unstable against one.", "The hull is built from a list of measured and predicted phases of these elements, in the same method. Most of those were relaxed by a learned potential and then loosely by DFT, which in a few left the potential's cell as it was.", "A label such as Sr1 counts that element's sites, in the structure's order.", "The formation energy is relative to fcc Sr (ferromagnetic in r²SCAN+rVV10, unlike the real metal; the moments lower that metal by about 8 meV per Sr atom) and grey As."], "caution": "Some of these results are doubtful; see the notes after them.", "structure": {"cell": {"a": 12.158, "b": 12.76, "c": 10.953}, "sites": [["Sr", "4e", 0, 0, 0.1843], ["Sr", "4g", 0.1024, 0.2933, 0], ["Sr", "4g", 0.226, 0.5779, 0], ["Sr", "4h", 0.1241, 0.1339, 0.5], ["Sr", "8i", 0.0951, 0.7357, 0.2757], ["Sr", "8i", 0.1745, 0.4333, 0.3221], ["As", "4f", 0, 0.5, 0.1162], ["As", "4g", 0.1391, 0.8578, 0], ["As", "4h", 0.0375, 0.592, 0.5], ["As", "4h", 0.1358, 0.8863, 0.5], ["As", "8i", 0.1628, 0.1772, 0.2341]], "relaxed_in": "r²SCAN+rVV10", "before_relaxation": {"source": "a measured one from the Crystallography Open Database", "space_group": "Pbam", "cell": {"a": 12.185, "b": 12.775, "c": 10.958}, "sites": [["Sr", "4e", 0, 0, 0.1854], ["Sr", "4g", 0.101, 0.2926, 0], ["Sr", "4g", 0.2251, 0.5785, 0], ["Sr", "4h", 0.1249, 0.1351, 0.5], ["Sr", "8i", 0.0945, 0.7349, 0.2765], ["Sr", "8i", 0.176, 0.4338, 0.3212], ["As", "4f", 0, 0.5, 0.1164], ["As", "4g", 0.1398, 0.8577, 0], ["As", "4h", 0.0372, 0.592, 0.5], ["As", "4h", 0.1356, 0.8865, 0.5], ["As", "8i", 0.163, 0.1768, 0.2341]]}}, "values": {"formation_energy_eV_per_atom": -1.366, "energy_above_hull_meV_per_atom": 0, "cohesive_energy_eV_per_atom": 3.79, "band_gap_eV": 0.83, "gap_is_direct": false, "least_direct_gap_eV": 0.99, "density_g_per_cm3": 4.5, "volume_Å3_per_atom": 30.34, "magnetic_order": "none", "dimensions_of_bonding": 3, "is_polar": false, "nearest_neighbours_Å": {"As–As": 2.52, "Sr–As": 3.0}, "neighbours": {"Sr1": "4 As (2 at 3.05 and 2 at 3.20 Å) [SrAs₄, with angles of 92, 101, 102 and 159°]", "Sr2": "6 As at 3.05 to 3.51 Å and 1 Sr at 3.45 Å", "Sr3": "6 As (5 at 3.16 to 3.25 and 1 at 3.72 Å) and 1 Sr at 3.45 Å", "Sr4": "5 As (4 at 3.00 to 3.17 and 1 at 4.01 Å) and 6 Sr (2 at 3.99, 2 at 4.04 and 2 at 4.14 Å) [1 more As at 4.15 Å]", "Sr5": "6 As at 3.07 to 3.66 Å [SrAs₆ octahedron, uneven bonds, angles 77 to 112°]", "Sr6": "6 As at 3.08 to 3.81 Å and 7 Sr at 3.80 to 4.05 Å [1 more As at 4.30 Å]", "As1": "1 As at 2.55 Å and 8 Sr (6 at 3.18 to 3.21 and 2 at 3.66 Å)", "As2": "8 Sr at 3.20 to 3.72 Å", "As3": "1 As at 2.52 Å and 7 Sr (6 at 3.14 to 3.27 and 1 at 4.01 Å)", "As4": "6 Sr (2 at 3.08, 3 at 3.16 and 1 at 3.17 Å)", "As5": "8 Sr at 3.00 to 3.81 Å"}, "lowest_mixture_of_other_formulas": [{"formula": "Sr5As4", "space_group": "Cmce", "share_of_atoms": 0.643, "formation_energy_eV_per_atom": -1.361, "structure_is_by_analogy": true}, {"formula": "Sr3As2", "space_group": "Pnma", "share_of_atoms": 0.357, "formation_energy_eV_per_atom": -1.357, "structure_is_by_analogy": true}], "energy_above_that_mixture_meV_per_atom": -7}, "measured": ["Measured at an unlisted temperature: a = 12.185 Å, b = 12.775 Å and c = 10.958 Å (Zeitschrift für Kristallographie, 1995; COD 8103902). The relaxed volume is 0.4% smaller. In the measured cell, the relaxed fractional coordinates put every atom within 0.03 Å of its measured place.", "Measured: volume 30.46 Å³/atom (diffraction)."], "notes_on_the_results": {"notes": ["Its formula gives only the ratio of its atoms. Judged by their distances, some form As2 groups.", "Through its 4 to 6 As, each Sr shares faces with 0 to 5 Sr, edges with 4 to 7 Sr, and corners with 13 to 17 Sr (Sr–As–Sr 77 to 154°).", "An estimate puts this formula's other structure higher. It rests on a stored DFT result in ABINIT's r²SCAN, shifted by a fit to the scale of our DFT code's r²SCAN+rVV10. Only the shift depends on a structure that a learned potential relaxed. The nearest is in space group I-43d, and is estimated to lie about 40 meV per atom higher.", "The relaxed crystal is itself among the listed phases, one from the Materials Project, and the Materials Project or the COD lists a sample in its space group.", "No moments survive from a start with parallel spins.", "The band gap is indirect, from Γ to the zone-boundary point k = (0, 0, 0.5). At their nearest, the two edges' k-points lie 0.29 Å⁻¹ apart. The least direct gap lies at the zone-boundary point k = (0, 0, 0.5). Here k is in the reciprocal axes of the conventional cell.", "At its size, the gap in r²SCAN+rVV10 is typically 20 to 40% too narrow, by our tests, and can be under half the real one."]}, "run_times": {"relaxation_and_ground_state": ["The learned potential PET-MAD, first guess at the structure, which DFT may not use (56 atoms): 13 s on 4 vCPUs (AMD EPYC).", "Our DFT code, r²SCAN+rVV10 single point (56 atoms, 8 k-points, spin-polarised): 4 s on one H100 GPU.", "Our DFT code, r²SCAN+rVV10 single point (56 atoms, 36 k-points): 27 s on 16 vCPUs (AMD EPYC).", "Our DFT code, r²SCAN+rVV10 relaxation (56 atoms, 3×3×3 k-mesh, 5 steps): 50 s on 16 vCPUs (AMD EPYC).", "Our DFT code, r²SCAN+rVV10 single point with band energies (56 atoms, 3×3×3 k-mesh, bands at 47 k-points): 86 s on 16 vCPUs (AMD EPYC).", "Our DFT code, r²SCAN+rVV10 single point with band energies (56 atoms, 3×3×3 k-mesh, bands at 8 k-points): 4 s on one H100 GPU.", "Together these used 44 vCPU-minutes and 7 s of an H100."]}}